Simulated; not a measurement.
{"formula": "CaYCuSe2S", "space_group": "Cmcm", "property": "Seebeck coefficient against doping and temperature", "of": {"carriers": "holes"}, "method": {"name": "Boltzmann equation at a constant relaxation time, on HSE06's bands with spin–orbit coupling, as our own script fitted them to its levels and r²SCAN's", "program": "The DFT code and BoltzTraP2 26.3.1", "known_error": "In our only tests with gaps over 1 eV in r²SCAN, on three oxides and TiCoSb, whose gaps reach 2.2 eV, it fell short of all 14 measured coefficients, typically by a third. Our checks add no k-points between the lines that a note describes, so a value can occasionally be off by several times what they show, above all where many bands cross near an edge, as in a supercell."}, "notes": ["Each mass is that of one parabolic band with as many holes and the same conductivity or Seebeck coefficient.", "The values without an axis are for grains of all orientations side by side.", "While one sign of carrier conducts, the coefficient depends on how the relaxation time changes with energy, and not on its length. The second set of values has scattering in proportion to the density of states, which in doped crystals missed measurements by more, nearly always falling short, and sometimes had the wrong sign.", "Doping only moves the Fermi level in the static crystal's bands, which is crude at 10²¹ per cm³. Phonon drag and polarons are left out, and whether the crystal can be so doped or so heated isn't calculated.", "The remaining notes are on the crystal's structure and ground state.", "r²SCAN puts Cu's and Ag's filled d levels too high, so such a compound's gap is typically 0.6 to 1.1 eV too narrow, and can close."], "values": {"net_doping_per_cm3": [1e+18, 1e+19, 1e+20, 1e+21], "seebeck_coefficient_microvolt_per_K": {"300 K": [444, 252, 107, 48], "600 K": [570, 375, 202, 93], "900 K": [656, 459, 274, 132]}, "seebeck_coefficient_with_scattering_by_density_of_states_microvolt_per_K": {"300 K": [384, 192, 40, 13], "600 K": [479, 283, 107, 26], "900 K": [547, 350, 165, 43]}, "seebeck_coefficient_by_axis_microvolt_per_K": {"a": {"300 K": [450, 259, 121, 56], "600 K": [591, 396, 223, 105], "900 K": [680, 482, 295, 142]}, "b": {"300 K": [463, 271, 127, 57], "600 K": [601, 405, 228, 102], "900 K": [682, 485, 295, 136]}, "c": {"300 K": [433, 239, 84, 18], "600 K": [534, 338, 161, 55], "900 K": [609, 412, 226, 108]}}, "conductivity_over_relaxation_time_1e18_per_ohm_m_s": {"300 K": [0.04, 0.39, 3.2, 23], "600 K": [0.032, 0.31, 2.9, 22], "900 K": [0.027, 0.27, 2.5, 21]}, "conductivity_over_relaxation_time_by_axis_1e18_per_ohm_m_s": {"a": {"300 K": [0.034, 0.33, 3.0, 28], "600 K": [0.03, 0.3, 2.9, 27], "900 K": [0.028, 0.28, 2.8, 26]}, "b": {"300 K": [0.026, 0.26, 2.5, 25], "600 K": [0.025, 0.25, 2.5, 24], "900 K": [0.024, 0.24, 2.4, 23]}, "c": {"300 K": [0.059, 0.57, 4.1, 15], "600 K": [0.04, 0.39, 3.2, 14], "900 K": [0.027, 0.27, 2.4, 13]}}, "undoped_seebeck_coefficient_microvolt_per_K": {"900 K": -299}, "undoped_seebeck_coefficient_with_scattering_by_density_of_states_microvolt_per_K": {"900 K": -597}, "undoped_seebeck_coefficient_by_axis_microvolt_per_K": {"a": {"900 K": -552}, "b": {"900 K": -157}, "c": {"900 K": null}}, "undoped_conductivity_over_relaxation_time_1e18_per_ohm_m_s": {"900 K": 5.5e-05}, "undoped_conductivity_over_relaxation_time_by_axis_1e18_per_ohm_m_s": {"a": {"900 K": 8.2e-05}, "b": {"900 K": 4.4e-05}, "c": {"900 K": 3.9e-05}}, "undoped_carriers_of_each_sign_per_cm3": {"900 K": 750000000000000.0}, "fermi_level_below_the_valence_band_top_eV": {"300 K": [-0.07, 0.0, 0.09, 0.3], "600 K": [-0.21, -0.08, 0.06, 0.28], "900 K": [-0.38, -0.2, 0.0, 0.25]}, "conductivity_mass_in_electron_masses": {"300 K": [0.71, 0.73, 0.88, 1.2], "600 K": [0.89, 0.9, 0.98, 1.3], "900 K": [1.1, 1.1, 1.1, 1.4]}, "seebeck_mass_in_electron_masses": {"300 K": [0.68, 0.69, 0.84, 1.6], "600 K": [0.91, 0.92, 1.1, 1.7], "900 K": [1.2, 1.2, 1.3, 1.7]}, "highest_power_factor_over_relaxation_time_1e10_W_per_m_K2_s": {"300 K": 5.2, "600 K": 19, "900 K": 36}, "doping_at_that_power_factor_per_cm3": {"300 K": 1e+21, "600 K": 1e+21, "900 K": 1e+21}, "seebeck_coefficient_at_that_power_factor_microvolt_per_K": {"300 K": 48, "600 K": 93, "900 K": 132}, "with_a_coefficient_of_at_least_100_microvolt_per_K": {"highest_power_factor_over_relaxation_time_1e10_W_per_m_K2_s": {"300 K": 3.8, "600 K": 19}, "doping_at_that_power_factor_per_cm3": {"300 K": 1e+20, "600 K": 8e+20}, "seebeck_coefficient_at_that_power_factor_microvolt_per_K": {"300 K": 100, "600 K": 101}}, "gap_of_these_bands_eV": 1.82}, "structure": {"cell": {"a": 3.955, "b": 12.994, "c": 10.314}, "sites": [["Ca", "4c", 0, 0.2578, 0.25], ["Y", "4a", 0, 0, 0], ["Cu", "4c", 0, 0.5211, 0.25], ["Se", "8f", 0, 0.3546, 0.5721], ["S", "4c", 0, 0.92, 0.25]], "relaxed_in": "r²SCAN", "starting_structure": "a calculated one from the Open Quantum Materials Database"}, "ground_state": {"method": "r²SCAN", "program": "dft", "energy_above_hull_meV_per_atom": 1, "magnetic_order": "none"}, "notes_on_the_results": {"notes": ["The bands are r²SCAN's, corrected by a fit to HSE06's own levels at 51 k-points. Near the edges the fit misses a point that is left out of it by about 8 meV, on average.", "The bands have a gap of 1.82 eV, against a gap of 1.30 eV in r²SCAN with spin–orbit coupling.", "Within 0.3 eV of their top, the valence bands have maxima at Γ (one valley), at Γ (one valley, 0.12 eV lower) and at Γ (one valley, 0.29 eV lower).", "The sums count the calculated bands' states within 1.2 eV of the band edges, with BoltzTraP2's limit on the Fermi function's argument (fd._FD_XMAX) set to 60. For the second set, our script finds the mean squared velocity at each energy in bins of 0.005 meV, on up to eight randomly shifted k-meshes.", "BoltzTraP2 interpolated the bands from 267 k-points that symmetry leaves distinct, and misses further points near the edges by about 1 meV. The crystal's lattice planes lie up to 10.3 Å apart, so each k-point near a band edge was put on a line of 12 across the zone, at right angles to those planes. As a check, the sums were repeated with lines of half as many, and with a Fourier series that is smoother from one line to the next, each time with other random shifts. That changes the given tables of Seebeck coefficients and conductivities by 3% or less, with a coefficient's size taken as at least 86 μV/K and at most 500. Any that it changes by over 5%, or doesn't give, is null, as is an axis's coefficient wherever its conductivity is. So is any mass or power factor that rests on one, or itself changes by over 10%, or whose best doping isn't settled.", "The undoped values hang on the gap, and the coefficient above all on the assumption that electrons and holes have the same relaxation time. At 900 K they hold only for a perfect crystal, since a real one's defects can outnumber so few carriers. At 300 and 600 K so few carriers cross the gap that they aren't given.", "The highest power factor is sought among the dopings of 10¹⁷ to 10²¹ per cm³ that give the coefficient the carriers' own sign, and leave the Fermi level within 0.5 eV of the gap. At 300, 600 and 900 K it is still rising at one of those limits. At 300 and 600 K its coefficient is under 100 μV/K in size, so the carriers' own conduction of heat would leave a poor thermoelectric."]}, "run_times": {"this_property": ["r²SCAN+SOC single point with band energies, 5 runs (12 atoms, 48 k-points): from 10 s (bands at 7 k-points) to 67 s (bands at 73 k-points) on 16 vCPUs, summing to 2.1 min.", "Gaussian-process model of a hybrid's correction to the bands, 4 runs: 1 to 2 s each on 4 vCPUs (AMD EPYC), summing to 6 s.", "HSE06+SOC single point with band energies, 4 runs (12 atoms, 20 k-points, light settings): from 2.0 min (bands at 9 k-points) to 3.7 min (bands at 12 k-points) on 32 vCPUs (Intel Xeon), summing to 12 min.", "r²SCAN+SOC single point with band energies, 2 runs (12 atoms, 48 k-points): 2.2 min (bands at 88 k-points) and 2.2 min (bands at 89 k-points) on 16 vCPUs (Intel Xeon).", "BoltzTraP2, band interpolation and Boltzmann transport, 3 runs (12 atoms, 9 bands): from 12 s (267 irreducible k-points) to 15 s (186 irreducible k-points) on 4 vCPUs (AMD EPYC), summing to 40 s.", "BoltzTraP2, band interpolation and search for valleys (12 atoms, 9 bands, 96 irreducible k-points): 4 s on 4 vCPUs (AMD EPYC).", "Together these used 8.4 vCPU-hours."]}}